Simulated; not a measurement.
{"material": "amorphous B₀.₆Al₀.₄O₁.₅ on Si", "family": "amorphous insulators on silicon, germanium and other cubic channels", "design": {"channel": "Si", "host": "B", "guest": "Al", "share": 0.4, "nitrogen": 0}, "what": "one periodic stack of amorphous B₀.₆Al₀.₄O₁.₅ and Si(001), with two interfaces", "formula": "Al23B35O103Si88", "method": "A stack is periodic, with two abrupt interfaces on Si(001), and has no native oxide, interlayer, hydrogen or fixed charge. The insulator has just enough extra anions to take the electrons of the faces' cut bonds. The insulator was melted and quenched between the faces by the learned potential PET-MAD, with every mass set to 25 u, under restraints that keep the channel whole, its back bonds free of anions, the anions apart and the film unpolarised. Then r²SCAN relaxed it for up to about eight steps at one k-point, with the channel's inner planes held, and lined up the two sides by the potentials at their atoms. The insulator's edges are medians over 6 cells of the glass alone, which PET-MAD quenched and r²SCAN relaxed. They are from PBE0 with 1/ε∞ of exact exchange, in one snapshot of PET-MAD's zero-point and 300 K vibrations. The channel's edges are HSE06's at r²SCAN's lattice, with the valence edge raised as spin–orbit coupling raises r²SCAN's. The code is our DFT code, but for the channel's lattice and spin–orbit shift and the glass's ε∞, which are VASP's.", "check_against_measurements": {"summary": "This method failed its check, against internal photoemission from one group on 12 channels and photoemission from seven groups on silicon. Between channels, a change in the insulator's conduction edge over the channel's valence edge was 0.68 eV off (root mean square), where 0.5 was allowed and predicting no change gives 0.70. A change of insulator was 0.69 eV off for electrons, against 0.64, and 0.87 for holes, against 0.92. Without silica, both were about twice as far off as predicting no change. Against internal photoemission, the conduction edges of insulators other than silica lay 0.5 eV too low on silicon, on average, and 0.5 eV too high on germanium. Barriers for holes were 0.7 eV too high on average, and Al₂O₃'s and HfO₂'s on silicon 0.9 to 2.3 eV too high. Nine of the alloy channels weren't compared, SiGe among them. The channel's gap, which the barrier for electrons subtracts, is unchecked, as are the density, the permittivity and the bonds.", "properties": {}}, "caveats": ["The potential feels no long-range field, and it sets where the ions near the interface end up, and so the interface's dipole. Melting eight pairs again in r²SCAN moved their mean barriers by up to 0.7 eV, and the standard errors leave that out.", "A stack has a gap if r²SCAN gives it over 0.3 eV at its one k-point. The others are averaged in, and the mean is unsound if they are the majority.", "By our own rule, a cell is partly crystallised if its cations' strongest Bragg peak is over half a perfect crystal's. Glassy ones have 0.15 to 0.4 of it, and some lie between.", "The hybrid's gaps of these glasses can miss those of real films by about 2 eV either way. Silica's is 9.9 eV against a measured 8.9 (Afanas'ev and Stesmans, 2000)."], "this_stack": {"electron_barrier_ev": 3.106, "hole_barrier_ev": 4.597, "r2scan_gap_at_one_k_point_ev": 0.039}, "mean_of_all_stacks": {"electron_barrier_ev": 2.439, "hole_barrier_ev": 5.264, "percent_with_a_gap": 90.0}, "partly_crystallised": false, "strongest_bragg_peak_of_the_cations": 0.113, "mean_atom_of_the_channel_faces": {"bonds_to_insulator_anions": 1.875, "bonds_to_insulator_cations": 0.0, "bonds_along_the_face": 0.125, "share_with_under_four_bonds": 0.0}, "largest_force_left_ev_angstrom": 0.303, "quench_ps": 14.1, "structure_from_learned_potential": {"lattice_angstrom": [[10.88, 0.0, 0.0], [0.0, 10.88, 0.0], [0.0, 0.0, 33.26]], "sites_fractional": [["Si", 0.968, 0.9871, 0.4089], ["Si", 0.2881, 0.2604, 0.4187], ["Si", 0.0335, 0.5197, 0.4137], ["Si", 0.2337, 0.7308, 0.4099], ["Si", 0.5265, 0.0192, 0.4107], ["Si", 0.7407, 0.2142, 0.4084], ["Si", 0.4817, 0.4798, 0.4118], ["Si", 0.7785, 0.7696, 0.4104], ["Si", 0.1332, 0.3655, 0.3748], ["Si", 0.382, 0.1257, 0.3705], ["Si", 0.1246, 0.879, 0.3716], ["Si", 0.3748, 0.6207, 0.369], ["Si", 0.6313, 0.3731, 0.3725], ["Si", 0.871, 0.1176, 0.363], ["Si", 0.6289, 0.8717, 0.3697], ["Si", 0.8848, 0.6226, 0.3712], ["Si", 0.0039, 0.2521, 0.329], ["Si", 0.2512, 0.0024, 0.3296], ["Si", 0.0025, 0.7522, 0.3285], ["Si", 0.248, 0.4946, 0.3288], ["Si", 0.5037, 0.2527, 0.3286], ["Si", 0.7444, 0.9939, 0.3251], ["Si", 0.4998, 0.7488, 0.3287], ["Si", 0.753, 0.5005, 0.33], ["Si", 0.125, 0.125, 0.2862], ["Si", 0.375, 0.375, 0.2862], ["Si", 0.125, 0.625, 0.2862], ["Si", 0.375, 0.875, 0.2862], ["Si", 0.625, 0.125, 0.2862], ["Si", 0.875, 0.375, 0.2862], ["Si", 0.625, 0.625, 0.2862], ["Si", 0.875, 0.875, 0.2862], ["Si", 0.0, 0.0, 0.2453], ["Si", 0.25, 0.25, 0.2453], ["Si", 0.0, 0.5, 0.2453], ["Si", 0.25, 0.75, 0.2453], ["Si", 0.5, 0.0, 0.2453], ["Si", 0.75, 0.25, 0.2453], ["Si", 0.5, 0.5, 0.2453], ["Si", 0.75, 0.75, 0.2453], ["Si", 0.125, 0.375, 0.2044], ["Si", 0.375, 0.125, 0.2044], ["Si", 0.125, 0.875, 0.2044], ["Si", 0.375, 0.625, 0.2044], ["Si", 0.625, 0.375, 0.2044], ["Si", 0.875, 0.125, 0.2044], ["Si", 0.625, 0.875, 0.2044], ["Si", 0.875, 0.625, 0.2044], ["Si", 0.0, 0.25, 0.1636], ["Si", 0.25, 0.0, 0.1636], ["Si", 0.0, 0.75, 0.1636], ["Si", 0.25, 0.5, 0.1636], ["Si", 0.5, 0.25, 0.1636], ["Si", 0.75, 0.0, 0.1636], ["Si", 0.5, 0.75, 0.1636], ["Si", 0.75, 0.5, 0.1636], ["Si", 0.125, 0.125, 0.1227], ["Si", 0.375, 0.375, 0.1227], ["Si", 0.125, 0.625, 0.1227], ["Si", 0.375, 0.875, 0.1227], ["Si", 0.625, 0.125, 0.1227], ["Si", 0.875, 0.375, 0.1227], ["Si", 0.625, 0.625, 0.1227], ["Si", 0.875, 0.875, 0.1227], ["Si", 0.9995, 0.9979, 0.0809], ["Si", 0.2497, 0.2556, 0.0809], ["Si", 0.9963, 0.5028, 0.0819], ["Si", 0.2459, 0.7518, 0.0807], ["Si", 0.4917, 0.0045, 0.0827], ["Si", 0.7496, 0.2543, 0.0822], ["Si", 0.5004, 0.4948, 0.0827], ["Si", 0.7393, 0.761, 0.0846], ["Si", 0.1241, 0.3835, 0.0406], ["Si", 0.3749, 0.1295, 0.0397], ["Si", 0.12, 0.8726, 0.0375], ["Si", 0.3751, 0.6202, 0.0444], ["Si", 0.6194, 0.3693, 0.0398], ["Si", 0.8718, 0.1277, 0.042], ["Si", 0.6159, 0.8825, 0.0424], ["Si", 0.8589, 0.631, 0.0474], ["Si", 0.0204, 0.2314, 0.0026], ["Si", 0.2311, 0.0246, 0.999], ["Si", 0.9563, 0.7623, 0.0029], ["Si", 0.2584, 0.5028, 0.9987], ["Si", 0.5455, 0.1992, 0.9999], ["Si", 0.7039, 0.0467, 0.0058], ["Si", 0.5072, 0.7341, 0.0034], ["Si", 0.7171, 0.5308, 0.0055], ["O", 0.9881, 0.0729, 0.4495], ["O", 0.7452, 0.3454, 0.8466], ["O", 0.7288, 0.0067, 0.9589], ["B", 0.7824, 0.214, 0.7468], ["B", 0.2411, 0.84, 0.8144], ["O", 0.0233, 0.0121, 0.8751], ["O", 0.2163, 0.7833, 0.7767], ["O", 0.2775, 0.7998, 0.7013], ["Al", 0.3414, 0.1502, 0.5066], ["O", 0.6385, 0.4918, 0.7291], ["B", 0.649, 0.3813, 0.8719], ["B", 0.9351, 0.645, 0.7067], ["O", 0.8437, 0.6315, 0.5633], ["O", 0.6732, 0.301, 0.6117], ["B", 0.1161, 0.0843, 0.8612], ["O", 0.515, 0.7726, 0.499], ["Al", 0.415, 0.7182, 0.701], ["B", 0.5277, 0.7703, 0.6285], ["O", 0.7328, 0.0978, 0.7463], ["Al", 0.3489, 0.1647, 0.7603], ["O", 0.2127, 0.4667, 0.6028], ["O", 0.3897, 0.4414, 0.8009], ["O", 0.498, 0.1414, 0.5136], ["B", 0.2338, 0.9052, 0.5352], ["O", 0.6322, 0.922, 0.7205], ["O", 0.1776, 0.8111, 0.8464], ["O", 0.4784, 0.1116, 0.8882], ["O", 0.2049, 0.6807, 0.5837], ["B", 0.9065, 0.828, 0.6637], ["B", 0.7309, 0.3175, 0.8076], ["O", 0.7192, 0.0628, 0.6759], ["O", 0.3132, 0.0344, 0.7367], ["O", 0.877, 0.8765, 0.4245], ["O", 0.5023, 0.722, 0.8451], ["O", 0.7625, 0.7248, 0.858], ["B", 0.2853, 0.5015, 0.7982], ["B", 0.5904, 0.8516, 0.7519], ["B", 0.8314, 0.7721, 0.8874], ["O", 0.3519, 0.3023, 0.738], ["Al", 0.3239, 0.8857, 0.7507], ["O", 0.3193, 0.5663, 0.536], ["O", 0.4094, 0.5575, 0.7092], ["B", 0.737, 0.3388, 0.5784], ["Al", 0.6462, 0.7147, 0.8227], ["O", 0.1613, 0.8148, 0.9272], ["Al", 0.2998, 0.4373, 0.7187], ["O", 0.8129, 0.2552, 0.5603], ["O", 0.5307, 0.5367, 0.4532], ["O", 0.1404, 0.9415, 0.5584], ["O", 0.4333, 0.7867, 0.967], ["O", 0.381, 0.3765, 0.4254], ["O", 0.8113, 0.2546, 0.7856], ["O", 0.7844, 0.4764, 0.9669], ["O", 0.1253, 0.4229, 0.5135], ["B", 0.0147, 0.4311, 0.4958], ["O", 0.8655, 0.724, 0.684], ["Al", 0.2763, 0.5603, 0.884], ["O", 0.2227, 0.5227, 0.7613], ["O", 0.0257, 0.86, 0.6619], ["O", 0.3009, 0.9823, 0.9601], ["O", 0.2044, 0.5998, 0.968], ["O", 0.6159, 0.6341, 0.9928], ["B", 0.972, 0.328, 0.9233], ["O", 0.276, 0.267, 0.6224], ["O", 0.0323, 0.395, 0.8376], ["B", 0.6968, 0.0269, 0.7147], ["O", 0.321, 0.4286, 0.9061], ["B", 0.5789, 0.0561, 0.5245], ["B", 0.2709, 0.6726, 0.5486], ["B", 0.6251, 0.3869, 0.637], ["O", 0.6181, 0.3574, 0.7871], ["O", 0.2703, 0.2054, 0.4637], ["B", 0.7947, 0.9013, 0.9519], ["Al", 0.4748, 0.3183, 0.8172], ["O", 0.4114, 0.1219, 0.5956], ["O", 0.7249, 0.7119, 0.451], ["O", 0.3592, 0.6897, 0.8982], ["Al", 0.2445, 0.4264, 0.5465], ["O", 0.4141, 0.1679, 0.8093], ["B", 0.3308, 0.3508, 0.9364], ["B", 0.6291, 0.4847, 0.771], ["O", 0.8163, 0.8924, 0.6436], ["O", 0.9123, 0.4001, 0.5189], ["O", 0.2925, 0.7872, 0.4495], ["B", 0.7416, 0.5674, 0.5509], ["B", 0.8865, 0.2817, 0.5277], ["Al", 0.0934, 0.668, 0.9352], ["O", 0.7611, 0.8347, 0.5526], ["B", 0.1905, 0.5954, 0.6129], ["O", 0.2247, 0.41, 0.6735], ["O", 0.3006, 0.9865, 0.5118], ["O", 0.1618, 0.6296, 0.6497], ["O", 0.9, 0.5324, 0.7167], ["Al", 0.3904, 0.8635, 0.481], ["O", 0.8696, 0.872, 0.9848], ["Al", 0.3817, 0.0325, 0.8533], ["B", 0.7825, 0.4455, 0.9273], ["O", 0.1327, 0.6277, 0.4244], ["B", 0.0579, 0.2907, 0.8565], ["O", 0.4696, 0.8019, 0.7437], ["O", 0.3371, 0.9223, 0.809], ["Al", 0.6037, 0.6525, 0.4772], ["B", 0.43, 0.7655, 0.8734], ["B", 0.9181, 0.1634, 0.467], ["B", 0.3352, 0.2167, 0.5901], ["Al", 0.5182, 0.0062, 0.6007], ["O", 0.6318, 0.121, 0.4234], ["Al", 0.1374, 0.7591, 0.6788], ["O", 0.0091, 0.6354, 0.8043], ["O", 0.645, 0.5724, 0.797], ["O", 0.0519, 0.6877, 0.7199], ["O", 0.2329, 0.0536, 0.8695], ["O", 0.7731, 0.8352, 0.9189], ["B", 0.7434, 0.9928, 0.6432], ["B", 0.0157, 0.9177, 0.5622], ["Al", 0.1149, 0.6539, 0.7679], ["O", 0.3413, 0.2279, 0.9302], ["B", 0.2389, 0.379, 0.6356], ["O", 0.5332, 0.3525, 0.8638], ["B", 0.4537, 0.1763, 0.9208], ["O", 0.9909, 0.4681, 0.4575], ["B", 0.8604, 0.7546, 0.5567], ["O", 0.233, 0.5525, 0.8317], ["O", 0.9737, 0.6623, 0.9687], ["O", 0.5072, 0.4043, 0.648], ["Al", 0.0782, 0.8659, 0.8832], ["O", 0.7015, 0.0635, 0.5208], ["O", 0.0922, 0.1868, 0.8372], ["O", 0.543, 0.2024, 0.9511], ["O", 0.1145, 0.5755, 0.8931], ["O", 0.6884, 0.026, 0.6067], ["O", 0.4675, 0.9709, 0.4516], ["O", 0.2858, 0.7881, 0.53], ["O", 0.7151, 0.4546, 0.5652], ["O", 0.5269, 0.69, 0.6631], ["O", 0.65, 0.8281, 0.7852], ["O", 0.6578, 0.6266, 0.5271], ["O", 0.5566, 0.7249, 0.5925], ["Al", 0.3255, 0.8454, 0.9315], ["O", 0.9371, 0.0081, 0.5712], ["O", 0.0574, 0.2801, 0.8991], ["O", 0.6747, 0.4424, 0.9072], ["Al", 0.598, 0.7855, 0.5455], ["O", 0.978, 0.7969, 0.557], ["O", 0.703, 0.4709, 0.658], ["Al", 0.7801, 0.4388, 0.7039], ["O", 0.4102, 0.8868, 0.8851], ["O", 0.94, 0.1866, 0.5068], ["Al", 0.7822, 0.0022, 0.5607], ["O", 0.8903, 0.4131, 0.9097], ["O", 0.7969, 0.2865, 0.7149], ["O", 0.3063, 0.2658, 0.5506], ["O", 0.3328, 0.3901, 0.977], ["Al", 0.5486, 0.5258, 0.681], ["O", 0.5385, 0.9509, 0.5504], ["O", 0.1214, 0.1259, 0.9926], ["O", 0.83, 0.2339, 0.4481], ["O", 0.4916, 0.8885, 0.6355], ["O", 0.9571, 0.7604, 0.89], ["Al", 0.0588, 0.5485, 0.8434], ["O", 0.962, 0.2908, 0.9628]]}, "structure_after_r2scan": {"lattice_angstrom": [[10.88, 0.0, 0.0], [0.0, 10.88, 0.0], [0.0, 0.0, 33.26]], "sites_fractional": [["Si", 0.9682, 0.9904, 0.4062], ["Si", 0.2897, 0.265, 0.4152], ["Si", 0.0352, 0.5235, 0.4113], ["Si", 0.2366, 0.7337, 0.4074], ["Si", 0.5282, 0.0218, 0.4076], ["Si", 0.7422, 0.2174, 0.4053], ["Si", 0.4843, 0.4848, 0.4093], ["Si", 0.7792, 0.7715, 0.4076], ["Si", 0.1331, 0.3669, 0.3735], ["Si", 0.3821, 0.1273, 0.3686], ["Si", 0.1262, 0.8823, 0.3704], ["Si", 0.3763, 0.623, 0.3671], ["Si", 0.6337, 0.3769, 0.371], ["Si", 0.8727, 0.1202, 0.3606], ["Si", 0.6284, 0.8718, 0.3681], ["Si", 0.8856, 0.6239, 0.3695], ["Si", 0.0055, 0.2541, 0.3279], ["Si", 0.2521, 0.0035, 0.3285], ["Si", 0.0038, 0.7541, 0.3281], ["Si", 0.2487, 0.4957, 0.3283], ["Si", 0.5052, 0.2547, 0.3281], ["Si", 0.7446, 0.9943, 0.3246], ["Si", 0.5003, 0.7498, 0.3274], ["Si", 0.7544, 0.5023, 0.3288], ["Si", 0.125, 0.125, 0.2862], ["Si", 0.375, 0.375, 0.2862], ["Si", 0.125, 0.625, 0.2862], ["Si", 0.375, 0.875, 0.2862], ["Si", 0.625, 0.125, 0.2862], ["Si", 0.875, 0.375, 0.2862], ["Si", 0.625, 0.625, 0.2862], ["Si", 0.875, 0.875, 0.2862], ["Si", 0.0, 0.0, 0.2453], ["Si", 0.25, 0.25, 0.2453], ["Si", 0.0, 0.5, 0.2453], ["Si", 0.25, 0.75, 0.2453], ["Si", 0.5, 0.0, 0.2453], ["Si", 0.75, 0.25, 0.2453], ["Si", 0.5, 0.5, 0.2453], ["Si", 0.75, 0.75, 0.2453], ["Si", 0.125, 0.375, 0.2044], ["Si", 0.375, 0.125, 0.2044], ["Si", 0.125, 0.875, 0.2044], ["Si", 0.375, 0.625, 0.2044], ["Si", 0.625, 0.375, 0.2044], ["Si", 0.875, 0.125, 0.2044], ["Si", 0.625, 0.875, 0.2044], ["Si", 0.875, 0.625, 0.2044], ["Si", 0.0, 0.25, 0.1636], ["Si", 0.25, 0.0, 0.1636], ["Si", 0.0, 0.75, 0.1636], ["Si", 0.25, 0.5, 0.1636], ["Si", 0.5, 0.25, 0.1636], ["Si", 0.75, 0.0, 0.1636], ["Si", 0.5, 0.75, 0.1636], ["Si", 0.75, 0.5, 0.1636], ["Si", 0.125, 0.125, 0.1227], ["Si", 0.375, 0.375, 0.1227], ["Si", 0.125, 0.625, 0.1227], ["Si", 0.375, 0.875, 0.1227], ["Si", 0.625, 0.125, 0.1227], ["Si", 0.875, 0.375, 0.1227], ["Si", 0.625, 0.625, 0.1227], ["Si", 0.875, 0.875, 0.1227], ["Si", 0.9993, 0.9979, 0.0805], ["Si", 0.2483, 0.2576, 0.0802], ["Si", 0.9972, 0.5022, 0.0814], ["Si", 0.2472, 0.75, 0.08], ["Si", 0.4919, 0.0032, 0.0825], ["Si", 0.7509, 0.2533, 0.0814], ["Si", 0.4992, 0.4944, 0.0817], ["Si", 0.7406, 0.7591, 0.0841], ["Si", 0.1225, 0.3839, 0.038], ["Si", 0.3758, 0.1307, 0.0398], ["Si", 0.1202, 0.8713, 0.0372], ["Si", 0.3721, 0.6163, 0.0418], ["Si", 0.6185, 0.3664, 0.0387], ["Si", 0.8718, 0.1257, 0.0403], ["Si", 0.615, 0.8791, 0.0418], ["Si", 0.8609, 0.6294, 0.0462], ["Si", 0.0224, 0.2274, 0.0002], ["Si", 0.2331, 0.0243, 0.9995], ["Si", 0.961, 0.7589, 0.0012], ["Si", 0.2563, 0.5012, 0.9937], ["Si", 0.5451, 0.196, 0.9987], ["Si", 0.7024, 0.0424, 0.0053], ["Si", 0.5118, 0.7264, 0.0023], ["Si", 0.7203, 0.5262, 0.0049], ["O", 0.9878, 0.077, 0.4466], ["O", 0.7472, 0.3482, 0.845], ["O", 0.725, 0.9986, 0.9583], ["B", 0.7953, 0.2298, 0.7442], ["B", 0.2444, 0.8447, 0.8117], ["O", 0.0126, 0.0088, 0.8712], ["O", 0.2264, 0.793, 0.7726], ["O", 0.294, 0.817, 0.6983], ["Al", 0.3492, 0.1618, 0.5031], ["O", 0.6516, 0.5117, 0.7249], ["B", 0.6511, 0.3898, 0.87], ["B", 0.9493, 0.6626, 0.7001], ["O", 0.8471, 0.6443, 0.5631], ["O", 0.678, 0.3129, 0.6078], ["B", 0.1091, 0.0796, 0.86], ["O", 0.5215, 0.7816, 0.4965], ["Al", 0.4299, 0.7348, 0.6997], ["B", 0.5394, 0.7859, 0.6259], ["O", 0.7481, 0.1123, 0.7424], ["Al", 0.3634, 0.1846, 0.7533], ["O", 0.2242, 0.4835, 0.5976], ["O", 0.4118, 0.4677, 0.7883], ["O", 0.5063, 0.1514, 0.5081], ["B", 0.2412, 0.9183, 0.532], ["O", 0.6429, 0.9376, 0.7172], ["O", 0.1744, 0.8102, 0.8413], ["O", 0.4728, 0.1078, 0.8861], ["O", 0.2056, 0.6912, 0.5759], ["B", 0.9262, 0.8478, 0.6576], ["B", 0.7417, 0.3309, 0.8053], ["O", 0.73, 0.0757, 0.6721], ["O", 0.3271, 0.0467, 0.7345], ["O", 0.8763, 0.8801, 0.4206], ["O", 0.527, 0.7449, 0.8428], ["O", 0.7917, 0.7356, 0.8534], ["B", 0.2988, 0.5113, 0.7915], ["B", 0.6064, 0.8668, 0.7497], ["B", 0.8489, 0.7777, 0.8864], ["O", 0.3579, 0.3126, 0.7257], ["Al", 0.3377, 0.9006, 0.7506], ["O", 0.3326, 0.5806, 0.5303], ["O", 0.4194, 0.5734, 0.7037], ["B", 0.7438, 0.3479, 0.5748], ["Al", 0.669, 0.7319, 0.8206], ["O", 0.1768, 0.809, 0.9236], ["Al", 0.3089, 0.4544, 0.7131], ["O", 0.8178, 0.2632, 0.5562], ["O", 0.5311, 0.543, 0.4508], ["O", 0.1475, 0.9515, 0.5552], ["O", 0.442, 0.7696, 0.9632], ["O", 0.3834, 0.3804, 0.421], ["O", 0.8228, 0.269, 0.7829], ["O", 0.7897, 0.4718, 0.9662], ["O", 0.1411, 0.4385, 0.5076], ["B", 0.0261, 0.4416, 0.4933], ["O", 0.8832, 0.7421, 0.6762], ["Al", 0.2791, 0.5462, 0.8817], ["O", 0.2317, 0.5368, 0.7552], ["O", 0.0457, 0.8779, 0.6559], ["O", 0.3086, 0.9769, 0.9618], ["O", 0.2096, 0.5905, 0.9592], ["O", 0.6218, 0.6302, 0.9903], ["B", 0.9742, 0.3254, 0.9208], ["O", 0.2908, 0.2857, 0.6183], ["O", 0.0335, 0.3879, 0.8325], ["B", 0.7096, 0.0414, 0.7114], ["O", 0.31, 0.4082, 0.902], ["B", 0.5866, 0.0665, 0.5201], ["B", 0.2789, 0.6846, 0.5428], ["B", 0.6328, 0.4023, 0.6328], ["O", 0.6356, 0.379, 0.7829], ["O", 0.2733, 0.2113, 0.4604], ["B", 0.7977, 0.8984, 0.9507], ["Al", 0.4866, 0.3444, 0.8109], ["O", 0.425, 0.1395, 0.5907], ["O", 0.7265, 0.7132, 0.448], ["O", 0.3798, 0.6636, 0.8892], ["Al", 0.2569, 0.4413, 0.542], ["O", 0.4302, 0.2015, 0.7993], ["B", 0.3232, 0.3385, 0.9343], ["B", 0.6461, 0.5048, 0.7675], ["O", 0.8375, 0.9154, 0.6375], ["O", 0.9306, 0.4101, 0.5193], ["O", 0.2993, 0.7907, 0.4462], ["B", 0.7478, 0.5791, 0.5492], ["B", 0.8973, 0.2922, 0.5251], ["Al", 0.0913, 0.6684, 0.9289], ["O", 0.7682, 0.8476, 0.5498], ["B", 0.2022, 0.6124, 0.6075], ["O", 0.2282, 0.432, 0.668], ["O", 0.307, 0.9995, 0.5088], ["O", 0.1849, 0.6539, 0.644], ["O", 0.9124, 0.5497, 0.7087], ["Al", 0.3943, 0.8688, 0.4785], ["O", 0.8769, 0.8691, 0.982], ["Al", 0.3741, 0.012, 0.8593], ["B", 0.7867, 0.4423, 0.9268], ["O", 0.1347, 0.6311, 0.4214], ["B", 0.0604, 0.2863, 0.8531], ["O", 0.4842, 0.8176, 0.7424], ["O", 0.3406, 0.9294, 0.8091], ["Al", 0.6058, 0.6574, 0.4753], ["B", 0.4439, 0.7556, 0.8716], ["B", 0.9204, 0.1705, 0.4636], ["B", 0.3483, 0.234, 0.5862], ["Al", 0.5295, 0.0227, 0.5975], ["O", 0.6345, 0.1226, 0.4192], ["Al", 0.1556, 0.778, 0.6753], ["O", 0.0191, 0.6286, 0.798], ["O", 0.6666, 0.5937, 0.7923], ["O", 0.0648, 0.7041, 0.7146], ["O", 0.2209, 0.0333, 0.8718], ["O", 0.7814, 0.8363, 0.9161], ["B", 0.7572, 0.0098, 0.6391], ["B", 0.0228, 0.9294, 0.5598], ["Al", 0.124, 0.6645, 0.7632], ["O", 0.3351, 0.2143, 0.9296], ["B", 0.2495, 0.3972, 0.6311], ["O", 0.5346, 0.3789, 0.8585], ["B", 0.4493, 0.169, 0.9202], ["O", 0.991, 0.4731, 0.4552], ["B", 0.8656, 0.7672, 0.5566], ["O", 0.2422, 0.5354, 0.827], ["O", 0.985, 0.6596, 0.9671], ["O", 0.5152, 0.4283, 0.6416], ["Al", 0.0952, 0.8753, 0.8822], ["O", 0.7093, 0.071, 0.5155], ["O", 0.0998, 0.1809, 0.835], ["O", 0.5397, 0.1969, 0.9494], ["O", 0.1183, 0.5752, 0.8863], ["O", 0.6992, 0.0422, 0.6025], ["O", 0.4698, 0.9753, 0.4487], ["O", 0.2934, 0.8014, 0.5249], ["O", 0.7254, 0.4629, 0.5607], ["O", 0.5419, 0.7084, 0.6608], ["O", 0.6721, 0.8423, 0.7814], ["O", 0.6658, 0.6375, 0.5247], ["O", 0.5651, 0.7377, 0.5898], ["Al", 0.3323, 0.8422, 0.9344], ["O", 0.9455, 0.0231, 0.5649], ["O", 0.0565, 0.2764, 0.8953], ["O", 0.678, 0.4401, 0.9067], ["Al", 0.6057, 0.7974, 0.5427], ["O", 0.9837, 0.8083, 0.5575], ["O", 0.7136, 0.4813, 0.654], ["Al", 0.7912, 0.4539, 0.7003], ["O", 0.4082, 0.8726, 0.8867], ["O", 0.9475, 0.1997, 0.5025], ["Al", 0.7899, 0.016, 0.5565], ["O", 0.8938, 0.4132, 0.9077], ["O", 0.8101, 0.3026, 0.712], ["O", 0.3183, 0.2813, 0.5464], ["O", 0.3286, 0.3836, 0.9738], ["Al", 0.5607, 0.5425, 0.6774], ["O", 0.5468, 0.964, 0.547], ["O", 0.1244, 0.1236, 0.9886], ["O", 0.8307, 0.2393, 0.4449], ["O", 0.5033, 0.9045, 0.6316], ["O", 0.9749, 0.7656, 0.8922], ["Al", 0.0684, 0.5403, 0.8371], ["O", 0.9649, 0.2839, 0.9596]]}, "definitions": "The barrier for holes is the channel's valence edge less the insulator's, and that for electrons is the insulator's conduction edge less the channel's. By our own rule, the glass's valence edge passes over one filled level for every 20 anions, which in oxides usually puts it 0.2 to 0.7 eV under the highest, and with nitrogen can put it further. Its conduction edge passes over up to as many empty levels that are spread over fewer than ten atoms.", "run_times": ["r²SCAN and HSE06 on the channel's crystal in our DFT code (8 atoms): 26 s on 16 vCPUs (Intel Xeon).", "melt, quench and vibrations of the glass with PET-MAD, 6 runs (125 atoms): 2,730 to 4,845 s each on 4 vCPUs (AMD EPYC).", "r²SCAN relaxation of the glass in our DFT code, 6 runs (125 atoms): 120 to 436 s each on 16 vCPUs (AMD EPYC, Intel Xeon).", "levels of the glass in our DFT code, once with HSE06 and twice with dielectric-dependent PBE0, 6 runs (125 atoms): 251 to 324 s each on 16 vCPUs (AMD EPYC, Intel Xeon).", "melt and quench of the insulator on the channel with PET-MAD, 10 runs (249 atoms): 759 to 1,491 s each on 16 vCPUs (AMD EPYC, Intel Xeon).", "r²SCAN relaxation of the stack in our DFT code, 10 runs (249 atoms): 103 to 254 s each on 16 vCPUs (AMD EPYC, Intel Xeon)."]}